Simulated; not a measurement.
{"formula": "NaSrCrF6", "space_group": "P2_1/c", "property": "magnetic ground state among collinear orders", "method": {"name": "r²SCAN+U (U = 1 eV on Cr)", "program": "dft", "known_error": "On oxides and halides with a U in our tests, it told rightly whether a magnet has a net moment or is an antiferromagnet in 158 of 184, missed measured ordered moments by 0.3 μB on average, and gave an order to 10 of 11 that really have none. Its competing phases and elements may have used any of our builds. Put on one zero, their energies agreed within 0.13 meV per atom in nine of ten, but about one magnetic run in fifty ended in another state."}, "notes": ["The moments are spins alone, and a site's is that within a sphere whose radius is about 0.4 of its atom's shortest bond.", "In our tests on five chlorides and bromides, the gap in r²SCAN with a U was up to 1.5 eV too narrow. We have tested no fluoride, whose gap may be several eV too narrow."], "caution": "Some of these results are doubtful; see the notes after them.", "structure": {"cell": {"a": 5.566, "b": 9.248, "c": 9.6, "beta": 93.34}, "sites": [["Na", "4e", 0.2232, 0.0458, 0.3956], ["Sr", "4e", 0.2648, 0.6728, 0.5106], ["Cr", "4e", 0.2679, 0.0801, 0.7353], ["F", "4e", 0.0326, 0.0225, 0.8621], ["F", "4e", 0.0232, 0.1802, 0.6283], ["F", "4e", 0.1832, 0.5879, 0.124], ["F", "4e", 0.3554, 0.2384, 0.8516], ["F", "4e", 0.4976, 0.6297, 0.8939], ["F", "4e", 0.4946, 0.0257, 0.1517]], "relaxed_in": "r²SCAN+U (U = 1 eV on Cr)", "starting_structure": "a measured one from the Crystallography Open Database"}, "values": {"magnetic_order": "ferromagnetic", "kind_of_order_is_decided_in_this_method": false, "net_moment_μB_per_formula_unit": 3.0, "magnetisation_T": 0.28, "site_moments_μB": {"Cr": 2.38}}, "ground_state": {"method": "r²SCAN+U", "program": "dft", "energy_above_hull_meV_per_atom": 0}, "notes_on_the_results": {"notes": ["The lowest orders that were compared lie within 1 meV per magnetic atom of each other, so in this method the crystal would order only below about 10 K, if at all, unless other pairs of spins couple more strongly.", "The magnetic order is undecided, since the lowest states are too close to rank with confidence. One of them has opposed spins and no net moment, and the values are for another.", "This is the lowest state found from 14 collinear starts. The gap depends on the order: in r²SCAN+U and on the same k-points, another state, with opposed spins and no net moment, has a gap that is 0.08 eV wider."]}}